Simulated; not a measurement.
{"formula": "PdGe12Si16P3", "space_group": "P1", "property": "magnetic ground state among collinear orders", "method": {"name": "r²SCAN", "program": "dft", "known_error": "On metals with no moment on V to Ni or in an f shell in our tests, it told rightly whether a magnet has a net moment or is an antiferromagnet in 4 of 7, gave moments to 7 of 18 that have no magnetic order, and made weak magnets' moments several times too large. Its competing phases and elements may have used any of our builds. Put on one zero, their energies agreed within 0.13 meV per atom in nine of ten, but about one magnetic run in fifty ended in another state."}, "notes": ["The moments are spins alone, and a site's is that within a sphere whose radius is about 0.4 of its atom's shortest bond.", "A label such as Ge4 counts that element's sites, in the structure's order."], "caution": "Some of these results are doubtful; see the notes after them.", "structure": {"cell": {"a": 6.756, "b": 10.237, "c": 10.321, "alpha": 81.17, "beta": 71.14, "gamma": 83.39}, "sites": [["Pd", "1a", -0.0039, 0.0034, -0.0024], ["Ge", "1a", 0.0154, 0.5137, 0.5043], ["Ge", "1a", 0.0213, 0.3914, 0.8912], ["Ge", "1a", 0.0252, 0.1283, 0.6362], ["Ge", "1a", 0.1322, 0.1986, 0.031], ["Ge", "1a", 0.1407, 0.0884, 0.3955], ["Ge", "1a", 0.1439, 0.3397, 0.6541], ["Ge", "1a", 0.5094, 0.7021, 0.4438], ["Ge", "1a", 0.5099, 0.199, 0.959], ["Ge", "1a", 0.5192, 0.5778, 0.8224], ["Ge", "1a", 0.638, 0.1462, 0.7189], ["Ge", "1a", 0.6455, 0.2771, 0.3357], ["Ge", "1a", 0.6454, 0.6548, 0.2041], ["Si", "1a", 0.0191, 0.7681, 0.7538], ["Si", "1a", 0.0185, 0.8842, 0.3744], ["Si", "1a", 0.0244, 0.2665, 0.2532], ["Si", "1a", 0.0226, 0.6442, 0.1298], ["Si", "1a", 0.132, 0.7189, 0.5249], ["Si", "1a", 0.133, 0.8498, 0.1422], ["Si", "1a", 0.1419, 0.6, 0.8991], ["Si", "1a", 0.1402, 0.4686, 0.2695], ["Si", "1a", 0.4982, 0.8323, 0.0729], ["Si", "1a", 0.5079, 0.9476, 0.6889], ["Si", "1a", 0.5104, 0.4504, 0.1933], ["Si", "1a", 0.5186, 0.3238, 0.5745], ["Si", "1a", 0.6403, 0.5283, 0.5862], ["Si", "1a", 0.6443, 0.7876, 0.8363], ["Si", "1a", 0.6473, 0.4026, 0.9651], ["Si", "1a", 0.6452, 0.9058, 0.4547], ["P", "1a", 0.149, 0.9566, 0.7739], ["P", "1a", 0.516, 0.07, 0.3137], ["P", "1a", 0.6415, 0.0196, 0.0914]], "relaxed_in": "r²SCAN", "starting_structure": "a calculated one from the Open Quantum Materials Database"}, "values": {"magnetic_order": "ferromagnetic", "kind_of_order_is_decided_in_this_method": false, "net_moment_μB_per_formula_unit": 0.8, "magnetisation_T": 0.014, "site_moments_μB": {"Pd": 0.09, "Ge4": 0.03, "Si6": 0.07}, "spin_polarisation_at_fermi_level_percent": -4, "list_of_orders": [{"order": "parallel spins", "energy_meV_per_magnetic_atom": 0}, {"order": "no moments", "energy_meV_per_magnetic_atom": 16.8}]}, "ground_state": {"method": "r²SCAN", "program": "dft", "energy_above_hull_meV_per_atom": 82}, "notes_on_the_results": {"notes": ["By their coarse meshes of k-points, the list's energies can be several meV off.", "The polarisation is averaged over about 0.1 eV, and is negative since it favours the minority spin.", "The magnetic order is undecided, since no order with opposed spins was tried. The values are for parallel spins. DFT often gives a metal weak moments that the real one lacks, so this one's may not be real.", "This is the lowest state found from two collinear starts. The list's distances and energies, per Pd, are from rougher runs with fewer k-points, on the structure relaxed from parallel spins. With the full k-points, and relaxed only where that promised a gain, the best other state lies 18.5 meV per Pd higher. Most of the moment lies outside the spheres of the atoms that count as magnetic, so these energies aren't couplings between those atoms' spins."]}}